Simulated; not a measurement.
{"formula": "SbSe", "space_group": "P-3m1", "property": "Bader charges", "method": {"name": "r²SCAN+rVV10, with Bader's analysis of the density", "program": "our DFT code", "known_error": "In our tests on over 100 crystals, our DFT code's and VASP's mean charges of an element differed by 0.01 e in the median, and by about 0.3 e at most, in perchlorates, where our DFT code's match a calculation with all the electrons."}, "notes": ["Sites are numbered by element in the order of the structure's list, and are given only where an element's atoms differ by 0.05 e or more.", "A Bader charge is not an oxidation state: in a salt it's usually smaller, and in an alloy it also counts how the atoms share the space.", "Our own script averages the atoms' charges, and gives any maximum of the density on a bond between two like atoms of a non-metal or metalloid to those atoms.", "Electrons between the atoms, as in an electride, count as an atom's unless the density has a maximum there.", "The values leave out spin–orbit coupling."], "caution": "The crystal's structure or ground state is in some doubt; see the notes after the results.", "structure": {"cell": {"a": 4.076, "c": 23.393}, "sites": [["Sb", "2c", 0, 0, 0.1244], ["Sb", "2d", "1/3", "2/3", 0.2826], ["Sb", "2d", "1/3", "2/3", 0.5345], ["Se", "2c", 0, 0, 0.3483], ["Se", "2d", "1/3", "2/3", 0.0596], ["Se", "2d", "1/3", "2/3", 0.796]], "relaxed_in": "r²SCAN+rVV10", "starting_structure": "a calculated one, made by putting other elements into a structure from the Materials Project or the Crystallography Open Database and relaxing it with the learned potential PET-OMat"}, "values": {"mean_charges_e": {"Sb": 0.67, "Se": -0.67}, "charges_of_unlike_sites_e": {"Sb1": 0.98, "Sb2": 0.96, "Sb3": 0.06, "Se1": -0.63, "Se2": -0.6, "Se3": -0.76}, "mean_basin_volumes_Å3": {"Sb": 26.0, "Se": 30.1}}, "ground_state": {"method": "r²SCAN+rVV10", "program": "our DFT code", "energy_above_hull_meV_per_atom": 22, "magnetic_order": "none"}, "notes_on_the_results": {"notes": ["The remaining notes are on the crystal's structure and ground state.", "Learned potentials relaxed some other structures of this formula and put them higher, and DFT didn't calculate them, so one may still be lower.", "The ground state's bands, in r²SCAN+rVV10, touch or overlap only slightly, and that functional can close a real gap."]}, "run_times": {"this_property": ["Our DFT code, r²SCAN+rVV10 single point with Bader charges (12 atoms, 144 k-points): 34 s on 4 vCPUs (AMD EPYC)."]}}